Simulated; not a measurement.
{"property": "XPS core-level shifts at a defect", "host": "β-Ga₂O₃", "formula": "Ga2O3", "space_group": "C2/m", "defect": "C on a site of O next to an interstitial Li", "symbol": "C_O–Li_i(+1)", "charge": 1, "series": ["Core-level shifts of Li in β-Ga₂O₃", "Core-level shifts of C in β-Ga₂O₃", "Core-level shifts of the host's atoms around a guest on a site of O next to an interstitial Li in β-Ga₂O₃"], "method": "Every value is calculated by DFT, and not measured, in the plane-wave PAW program VASP 6.6.1. The cell has 170 sites, on a lattice from r²SCAN in our DFT code, with one mean-value k-point, a cutoff of 410 eV, a finer grid for the density than usual and the PAW files C, Ga_d_GW, Li_GW and O. The start is the lowest state of this charge in an earlier search of many sites, shapes and spins, in r²SCAN and HSE06. Its relaxation is in the meta-GGA r²SCAN, as a closed shell. That state's bonds, charges and core levels are used to choose at most three atoms, within 5.5 Å of the defect. On that structure, r²SCAN, the screened hybrid HSE06 and the GGA PBEsol give each one's binding energy as the difference of two total energies (ΔSCF), without and with a whole core hole. Its electron leaves the cell, the valence electrons relax, and the atoms and the other core electrons are held. The hole has no spin, and there is no spin–orbit coupling. Such an energy holds a constant of the PAW file, so only its shift is given, from a reference in the same supercell. Our own code aligns each cell with the perfect one by its far atoms' core levels, and takes out the potential of a charged defect's images, as Kumagai and Oba's point charges (Phys. Rev. B 89, 195205) in the crystal's calculated static permittivity. Bader charges are from critic2, with the smooth valence density summed in the whole density's basins, so they can differ from all-electron ones. The warm-ups start from neutral atoms' density, which in a charged cell draws a harmless warning from VASP's mixer (BRMIX).", "definitions": "A positive shift is to a higher binding energy. It's that between two peaks of one sample, with one Fermi level, in the limit of few defects. A defect that moves the Fermi level also moves all the peaks together, which isn't counted. A charged defect's own potential is counted, with no screening by free carriers or by a nearby defect of the other sign. The initial-state part is from the Kohn–Sham core level in the ground state, and the screening part is the rest, which is negative where the electrons screen the hole better than at the reference. The final state is the one that an SCF with a closed shell reached, and there are no satellites, widths or intensities. Few atoms lie beside a dilute defect, so a shift doesn't show that its peak could be seen. A small v is a vacancy.", "lab_check": "This method missed its lab check, whose mark was a mean miss of 25%. On 36 shifts of a host's atom with one or two known bonds changed, r²SCAN's mean miss was 0.63 eV, or 56% of the measured shifts' mean size (59% in HSE06 and 52% in PBEsol). Of the 34 that were measured at 0.3 eV or more, it gave 33 the right sign and 1 almost no shift, but it gave the smaller shift of Si–H in silicon the wrong sign. All are lines of O, C, Si, Ge or As, so no metal's line was checked, and none was measured at a lone defect in a bulk crystal. They are of the same bond at a surface, at an interface or in a film, where its strain, screening and charge differ. Our shift was too large in 13 of the 14 where our defect was charged (mostly O–H), and too small in 15 of the 22 where it was neutral. On 6 shifts between two forms of a guest, mostly in heavily doped or implanted samples, r²SCAN's mean miss was 2.55 eV (89%), with every sign right. Most of that miss is from two shifts in SiO₂ between forms of opposite charge, which it made about 2.5 times too large.", "known_error": "In our tests in r²SCAN, a cell about twice as large moved 35 shifts at 16 charged defects by a mean 0.02 eV (1.5% of their mean size) and at most 0.08, and 12 shifts at 6 neutral ones by a mean 0.04 eV (6%) and at most 0.15, at a deep defect in silicon. A cutoff of 600 eV with harder PAW files for the light elements moved 20 shifts by a mean 0.01 eV (0.7%). Like atoms' core levels in the perfect cells differ by up to 0.04 eV, and mostly by under 0.01, so a shift of under 0.1 eV means little. Searching 61 defects again, with three times the random moves, found a lower state at 7 of their 183 stable charges (4%).", "lines": [{"line": "Li 1s", "atom": "Li1", "which": "the defect's own Li", "neighbours_in_r²SCAN": "3 O at 1.75 to 1.87 Å and 4 Ga at 2.42 to 2.56 Å", "Bader_charge_in_r²SCAN_e": 0.83, "against": "the line of Li_Ga(-2) in the same crystal", "shift_eV": {"r²SCAN": 2.29, "HSE06": 2.31, "PBEsol": 2.17}, "agreement_between_methods": "The three methods agree on the sign. They span 0.14 eV, or 6% of their mean size.", "parts_in_r²SCAN_eV": {"initial_state": 2.76, "screening": -0.47}, "alignment_and_images_included_in_r²SCAN_eV": 1.0, "reference_sites_in_r²SCAN": [{"neighbours": "6 O at 1.98 to 2.26 Å", "Bader_charge_e": 0.87}]}, {"line": "C 1s", "atom": "C2", "which": "the defect's own C", "neighbours_in_r²SCAN": "1 O at 1.60 Å and 3 Ga at 1.93 to 1.98 Å", "Bader_charge_in_r²SCAN_e": -0.76, "against": "the line of C_i(+4) in the same crystal", "note": "With the hole in the reference the lowest empty level lies only 0.03 eV in r²SCAN above the highest filled one, at this k-point, and the far atoms feel only part of the charge that they do of a hole in the perfect crystal (50% in r²SCAN). So some charge may have fallen towards that hole, or another final state may lie close by, and this shift is less sure.", "shift_eV": {"r²SCAN": -7.86, "HSE06": -8.3}, "no_value": {"PBEsol": "Its reference gave no value. With the core hole, the far atoms feel about half of the usual charge or less, by a rough test of ours. So unless a filled defect level is only polarised, the valence band may have given the defect much of an electron, leaving a hole spread over the cell, whose energy this cell can't give."}, "agreement_between_methods": "The two methods agree on the sign. They span 0.44 eV, or 5% of their mean size.", "parts_in_r²SCAN_eV": {"initial_state": -6.93, "screening": -0.93}, "alignment_and_images_included_in_r²SCAN_eV": -0.89, "reference_sites_in_r²SCAN": [{"neighbours": "3 O at 1.29 to 1.30 Å", "Bader_charge_e": 2.3}]}, {"line": "Ga 2p", "atom": "Ga8", "which": "the Ga whose bonds the defect changes most, or one of several such, which is on or near a site of its own, 1.9 Å from the nearest part of the defect", "neighbours_in_r²SCAN": "3 O at 1.82 to 1.93 Å, 1 C at 1.93 Å and 1 Li at 2.47 Å", "Bader_charge_in_r²SCAN_e": 1.66, "against": "the line of Ga on the same kind of site in the perfect crystal", "shift_eV": {"r²SCAN": -0.02, "HSE06": -0.04, "PBEsol": 0.0}, "shift_from_the_mean_line_of_all_its_sites_eV": {"r²SCAN": 0.02, "HSE06": 0.0, "PBEsol": 0.06}, "agreement_between_methods": "The three methods agree that it's within 0.1 eV of zero. They span 0.04 eV.", "parts_in_r²SCAN_eV": {"initial_state": 0.3, "screening": -0.32}, "alignment_and_images_included_in_r²SCAN_eV": 0.32, "reference_sites_in_r²SCAN": [{"is_this_atom's": true, "share": 0.5, "neighbours": "4 O at 1.84 to 1.87 Å", "Bader_charge_e": 1.91, "shift_from_the_mean_eV": 0.04}, {"share": 0.5, "neighbours": "6 O at 1.94 to 2.08 Å", "Bader_charge_e": 2.0, "shift_from_the_mean_eV": -0.04}]}], "structure_in_r²SCAN": {"shape": "One Li lies between the sites, with 3 O at 1.75 to 1.87 Å and 4 Ga at 2.42 to 2.56 Å. One C lies 0.62 Å from a 3-fold site of O, with 1 O at 1.60 Å and 3 Ga at 1.93 to 1.98 Å. Those two atoms are 3.03 Å apart. The site of O that holds C is of kind 2 of 3, which has 3 Ga at 1.84 to 1.94 Å in the perfect crystal.", "largest_force_eV_per_Å": 0.03, "triplet_above_the_closed_shell_at_this_structure_and_k_point_eV": 3.02, "nearest_and_most_shifted_atoms": {"columns": "atom, x, y and z (Å from the defect's middle), Bader charge (e), and initial-state shift (eV; C 1s, Ga 2p, Li 1s and O 1s) from its own site in the perfect crystal, or for one of the defect's own atoms from its reference", "rows": ["Li1 1.170 0.001 0.962 +0.83 +2.76", "C2 -1.170 -0.001 -0.962 -0.76 -6.93", "O3 -0.796 0.000 -2.518 -1.15 +2.42", "O4 2.866 0.006 0.538 -1.35 +0.52", "O5 0.215 -1.463 1.618 -1.34 +0.52", "O6 0.215 1.469 1.621 -1.34 +0.54", "Ga7 -0.341 -1.570 -0.198 +1.66 +0.29", "Ga8 -0.344 1.570 -0.197 +1.66 +0.30", "Ga9 -3.127 0.001 -0.681 +1.82 +0.03", "Ga10 -0.185 0.005 2.963 +1.97 +0.62", "Ga11 3.312 0.017 2.357 +1.89 +0.48", "O12 1.813 0.014 3.498 -1.32 +0.39", "O13 -3.012 1.666 -2.128 -1.30 -0.06", "O14 1.228 1.539 -1.311 -1.32 +0.26", "O15 -3.013 -1.663 -2.140 -1.30 -0.05", "O16 1.227 -1.539 -1.317 -1.32 +0.26", "Ga17 -1.651 1.577 -3.341 +1.89 +0.67", "Ga18 -1.654 -1.571 -3.355 +1.89 +0.70", "Ga19 1.398 0.000 -2.660 +1.97 +0.64", "O20 -0.244 1.521 4.259 -1.30 +0.53"]}, "references": {"C_i(+4)": "One C lies between the sites, with 3 O at 1.29 to 1.30 Å. Of the host's other atoms, these have drawn apart: Ga–O from 1.94 to 2.81 Å and Ga–O from 1.94 to 2.80 Å.", "Li_Ga(-2)": "One Li lies on a 6-fold site of Ga, with 6 O at 1.98 to 2.26 Å. The site of Ga that holds Li is of kind 2 of 2, which has 6 O at 1.94 to 2.07 Å in the perfect crystal."}, "primitive_cell_Å": ["0.0000 3.0398 0.0000", "-1.3888 0.0000 5.6410", "6.1283 -1.5199 0.0022"], "supercell_matrix": [[-2, -2, -1], [-4, 1, 0], [1, -1, -2]], "nearest_image_Å": 12.6}, "run_times": ["r²SCAN relaxation in VASP, with core levels and a triplet's single point, 3 runs (170 to 171 atoms): 1,717 to 2,735 s each on 16 vCPUs (AMD EPYC, Intel Xeon).", "r²SCAN relaxation of the perfect cell in VASP, with core levels (170 atoms): 1,010 s on 16 vCPUs (AMD EPYC).", "r²SCAN single point in VASP, and its Bader charges in critic2, 4 runs (170 to 171 atoms): 466 to 634 s each on 16 vCPUs (AMD EPYC, Intel Xeon).", "r²SCAN single points without a core hole and with each, in VASP, from a semilocal warm-up, 5 runs (170 to 171 atoms): 1,488 to 2,211 s each on 16 vCPUs (AMD EPYC, Intel Xeon).", "HSE06 single point without a core hole, in VASP, from a semilocal warm-up, 4 runs (170 to 171 atoms): 1,818 to 2,828 s each on 16 vCPUs (AMD EPYC, Intel Xeon).", "HSE06 single point with a core hole, in VASP, from a semilocal warm-up, 10 runs (170 to 171 atoms): 2,048 to 4,410 s each on 16 vCPUs (AMD EPYC, Intel Xeon).", "PBEsol single points without a core hole and with each, in VASP, from a semilocal warm-up, 5 runs (170 to 171 atoms): 421 to 1,200 s each on 16 vCPUs (AMD EPYC, Intel Xeon).", "PBEsol single point without a core hole, in VASP, from a semilocal warm-up (170 atoms): 371 s on 16 vCPUs (AMD EPYC)."]}